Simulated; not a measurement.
{"film": "amorphous In–Ga oxide (In:Ga = 1:2)", "defect": "one added H", "method": "Plane-wave PAW DFT in VASP 6.6.1, with the potentials In_d, Ga_d_GW, Zn, O and H, at 450 eV, in a periodic amorphous cell of about 72 metal atoms, made self-consistent at the one k-point (¼, ¼, ¼). Each run begins with a rough one in PBEsol, which in a charged cell gives a BRMIX warning, as it starts from neutral atoms. Every run is a single point at a structure that r²SCAN relaxed in our DFT code, in a cell that a learned potential had quenched. A defect's structure is a minimum from a search about one site. It needn't be the lowest there, nor its charge the stable one. The cell has one defect for about 100 O, and a uniform background cancels any charge. Its O are matched to the perfect film's by the least movement, which also names any vacant site, and a distance from the defect is from the nearest of that site and its H. r²SCAN and LAK are meta-GGAs, and HSE06 is a screened hybrid. A quadrupole coupling, as NMR sees it, is C_Q = eQV_zz/h, where V_zz is the largest principal value in size of the electric field gradient at the nucleus, with the atoms at rest and no spin. η is that tensor's asymmetry, from 0 to 1, and near 1 the sign of C_Q means little. Q is 2.85783 for ²H, −25.58 for ¹⁷O, 772 for ¹¹⁵In, 107 for ⁷¹Ga and 122 for ⁶⁷Zn, in mb (Pyykkö, Mol. Phys. 116, 1328, 2018), the last good to 8%. The cores are frozen, so their polarisation is left out. The atoms described are any H, any hydroxyl's O, the nearest metal to any H on metal and, where electrons are trapped, the nearby metal or pair of metals whose spheres gain most s electrons in r²SCAN. Beside an H, those must also match the metals that hold the electrons in our DFT code. If that leaves no O or no metal, the most changed one is added, which is that within 4 Å whose 1s level the defect moves most, up or down. In, Ga and Zn count as bonded to O within 2.65, 2.35 and 2.5 Å, and to H within 2.45, 2.2 and 2.25, and H to O within 1.3.", "film's_making": "The film is modelled by 8 cubic, periodic and stoichiometric cells of 180 atoms, with no surface and no hydrogen of their own. A learned potential cooled each from a melt, at 10 K/ps from 1,900 to 700 K, at no pressure. r²SCAN relaxed the cells to zero pressure, though a cube keeps a shear stress of about 1 GPa, and aged them: it put a vacancy (neutral, and +2) or a proton at each O, or a hydride beside each metal atom, relaxed, undid that and relaxed again, and kept any form that was over 0.04 eV lower with no O–O or metal–metal bond. A wider search can still find lower ones. A sputtered or ALD film isn't made so, and its structure may differ.", "known_errors": "Against PySCF's r²SCAN with all electrons in 11 small molecules, the gradients at In, Ga and Zn were on average 10 to 12% too small with the usual potentials, and 2 to 4% with semicore ones, which free the next s and p shells. With either they were about 4% too small at O, and 3% too large at H. In four cells of amorphous InGaZnO₄, semicore potentials raised In's by 10%, Ga's by 9% and Zn's by 4%. No value here is corrected for that. In five defects' cells with the usual potentials, a cutoff of 600 eV or four k-points moved an element's in r²SCAN by under 1% on average. No larger cell was tried, and no second code has repeated a film.", "lab_check": "Against seven measured couplings of Zn, Ga and O in crystalline oxides and hydroxides, r²SCAN's median miss was 20%, which misses our bar of 15%, LAK's 20% and HSE06's 18%. r²SCAN's were 20 to 26% too small at three Ga, 43% at the one Zn, and up to 17% too large at three O. With semicore potentials, which we tried afterwards, its median miss was 18%. We found none at In or H, or in a film.", "series": "Quadrupole couplings: added H atoms in amorphous In–Ga oxide (In:Ga = 1:2)", "cell": {"name": "cell 5, site 92", "atoms_with_no_defect": "In24 Ga48 O108", "side_Å": 13.04, "film's_density_g/cm³": 5.82}, "charge": "−1", "hydrogen_is": "H on metal", "atoms_within_4_Å_of_the_defect_or_described_below,_by_their_numbers_in_this_cell,_xyz_in_Å": "H 180: 0.00 0.00 0.00; Ga 47: -1.02 -0.11 1.18; O 149: -0.30 -2.16 -1.05; In 21: 1.46 -1.13 -1.68; O 121: 0.25 2.44 -0.70; O 152: 2.53 0.29 -0.55; Ga 26: 1.88 1.92 -0.19; O 128: 0.29 -0.14 2.69; O 107: -1.17 1.67 1.87; Ga 49: 0.06 -2.74 0.67; O 170: -2.79 -0.04 0.39; O 163: -1.45 -2.03 1.52; O 118: 1.67 -2.13 1.23; O 92: 0.59 0.27 -2.96; In 15: -0.37 2.20 -2.70; Ga 52: -3.29 1.01 -1.04; O 86: -2.25 1.18 -2.55; Ga 64: 1.84 -1.10 2.94; Ga 51: -1.79 -2.42 -2.10; Ga 45: 0.01 1.60 3.31; Ga 27: 3.66 -0.82 0.51; O 175: 2.31 2.85 1.32; O 172: 3.26 -0.03 2.23; O 101: 3.28 -2.04 -0.92", "about_this_form": ["This form came from a search for H on metal, which usually isn't the lowest at this charge: in r²SCAN a hydroxyl beside a metal–metal bond is often lower.", "The film doesn't go back once this defect is undone, so its changes include a lasting rearrangement."], "nuclei": [{"nucleus": "²H of atom 180", "is": "an H on metal", "neighbours_(and_how_many_O_each_metal_has)": "Ga at 1.56 Å (4 O); nearest O at 2.42 and 2.55 Å", "C_Q_MHz": {"r²SCAN": 0.082, "LAK": 0.085, "HSE06": 0.083}, "η": {"r²SCAN": 0.07, "LAK": 0.08, "HSE06": 0.07}}, {"nucleus": "¹⁷O of atom 152", "is": "the most changed O within 4 Å", "neighbours_(and_how_many_O_each_metal_has)": "Ga at 1.79 Å (4 O), Ga at 1.91 Å (5 O), In at 2.11 Å (5 O), In at 2.51 Å (6 O)", "from_the_defect_Å": 2.61, "in_the_perfect_film": "Ga at 1.77 Å (4 O), Ga at 1.88 Å (5 O), In at 2.08 Å (5 O)", "moved_from_there_Å": 0.46, "in_the_perfect_film_in_r²SCAN": {"C_Q_MHz": 4.34, "η": 0.42}, "C_Q_MHz": {"r²SCAN": 3.0, "LAK": 2.81, "HSE06": 3.09}, "η": {"r²SCAN": 0.74, "LAK": 0.77, "HSE06": 0.73}}, {"nucleus": "⁷¹Ga of atom 47", "is": "the nearest metal to an H on metal", "neighbours": "O at 1.92, 1.94, 2.00 and 2.01 Å; H at 1.56 Å; nearest metal Ga at 2.89 Å", "from_the_defect_Å": 1.56, "in_the_perfect_film": "O at 1.90, 1.92, 1.93, 1.96 and 2.03 Å; nearest metal Ga at 2.86 Å", "moved_from_there_Å": 1.06, "in_the_perfect_film_in_r²SCAN": {"C_Q_MHz": 16.0, "η": 0.99}, "C_Q_MHz": {"r²SCAN": -13.2, "LAK": -13.2, "HSE06": -13.5}, "η": {"r²SCAN": 0.6, "LAK": 0.6, "HSE06": 0.61}}], "other_atoms_within_4_Å": {"columns": "the atom (and its neighbours), its distance from the defect in Å, C_Q in MHz in the perfect film in r²SCAN, the same here in r²SCAN, LAK and HSE06, and η here in r²SCAN", "rows": ["O 149 (InGa2) 2.42 5.57 6.57 6.21 6.73 0.65", "In 21 (5 O) 2.50 275 263 261 274 0.36", "O 121 (In2Ga) 2.55 3.69 4.03 3.77 4.19 0.40", "Ga 26 (4 O) 2.69 24.5 27.3 27.5 28.5 0.46", "O 128 (Ga3) 2.71 5.75 5.12 4.75 5.32 0.51", "O 107 (Ga3) 2.77 5.07 5.09 4.72 5.32 0.53", "Ga 49 (4 O) 2.82 -17.5 -14.4 -14.6 -15.2 0.64", "O 170 (InGa2) 2.82 5.53 5.11 4.77 5.31 0.56", "O 163 (In2Ga2) 2.92 3.58 3.84 3.57 4.03 0.38", "O 118 (Ga3, was Ga2) 2.98 5.67 5.15 4.89 5.29 0.77", "O 92 (In2Ga) 3.03 4.24 4.00 3.75 4.19 0.73", "In 15 (6 O) 3.50 -133 -133 -130 -138 0.78", "Ga 52 (4 O) 3.59 14.0 -15.5 -15.5 -16.1 0.77", "O 86 (InGa2) 3.60 4.88 4.81 4.43 5.05 0.86", "Ga 64 (5 O) 3.64 -19.8 -24.6 -24.8 -25.6 0.31", "Ga 51 (4 O) 3.67 11.1 13.1 13.3 13.9 0.64", "Ga 45 (4 O, was 5 O) 3.68 -13.2 13.6 13.9 14.0 0.80", "Ga 27 (5 O) 3.78 15.7 13.0 13.2 13.2 0.69", "O 175 (InGa2) 3.90 3.55 3.77 3.62 3.83 0.37", "O 172 (Ga3) 3.95 3.82 4.16 3.94 4.33 0.78", "O 101 (InGa2) 3.97 3.08 3.00 2.78 3.12 0.70"]}, "run_times": ["r²SCAN ground state, with core levels and field gradients, in VASP, 2 runs (180 to 181 atoms): 662 to 882 s each on 16 vCPUs (AMD EPYC, Intel Xeon).", "LAK ground state, with core levels and field gradients, in VASP (181 atoms): 1,053 s on 16 vCPUs (AMD EPYC).", "HSE06 ground state, with core levels and field gradients, in VASP (181 atoms): 4,780 s on 16 vCPUs (AMD EPYC)."]}